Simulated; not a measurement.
{"material": "amorphous SiO₂/largely crystalline HfO₂ with an oxide layer of 50% B and 50% La", "family": "dipole layers between amorphous silica and largely crystalline hafnia", "design": {"dopant": "B", "codopant": "La", "share": 50}, "added_cations_1e14_per_cm2": {"B": 3.63, "La": 3.63}, "method": "Learned potentials made this structure. NEP89 quenched the two films, and PET-MAD relaxed them, and then, with every mass set to 25 u, melted the middle of the stack at 5000 K, held it at 3200 K for 4.5 ps, cooled it to 1400 K in 9 ps and then to 100 K, and relaxed it. r²SCAN at 500 eV (PAW, Γ point, dipole correction) then relaxed it for up to 12 steps, towards 0.12 eV/Å. Atoms tagged 0 stayed where the potentials put them, and those tagged 2 moved as one body. The undoped stacks' and crystalline oxides' values were calculated beforehand in the DFT code, with the same PAW files. A threshold shift is the vacuum step of a blank, which is the same stack with a layer of HfO₂, less this stack's.", "check_against_measurements": "This method missed its check: for six elements, differences between mean shifts were 0.32 V off, where 0.25 was allowed and predicting no change gives 0.44. That supports a large change's direction, and not its size. The other quantities are unchecked.", "limits": "There is no silicon channel, gate metal or fixed charge, and the layer was put at the interface by hand. The potentials have no explicit long-range electrostatics. PET-MAD's energies favour large dipoles more than r²SCAN's do, so it probably exaggerates differences between layers. The slab's free faces can set its gap. The melt's height is fixed by an assumed volume for each oxide, which the added thickness mostly repeats.", "note": "This is one small glass. Its step scatters from glass to glass by 0.6 to 1.2 V, depending on the layer, so only the mean of many is a prediction. A state's shares are as the DFT code divides it among the atoms, and another division would give other shares.", "zero_of_the_shifts": "The blank only adds HfO₂ to HfO₂, which should shift nothing, yet its vacuum step lies 0.26 ± 0.05 V from that of the stack with no layer, for an unknown cause. So the zero of these shifts is unsure by about that much, and those from the blank were mostly more negative than the measured ones.", "threshold_shift_of_all_cells_V": {"mean": -0.439, "standard_error": 0.071, "cells": 127, "mean_from_the_stack_with_no_layer": -0.179}, "r2SCAN": {"vacuum_step_hafnia_less_silica_eV": -0.766, "slab_gap_eV": 4.532, "highest_filled_state_shares": {"O": 0.95, "Si": 0.0, "Hf": 0.05, "B": 0.0, "La": 0.0}, "lowest_empty_state_shares": {"O": 0.39, "Si": 0.0, "Hf": 0.6, "B": 0.0, "La": 0.01}, "threshold_shift_V": -0.784, "largest_force_left_eV_per_angstrom": 0.097, "dopants": {"B": {"effective_coordination_number": 2.98, "oxygen_bond_angstrom": 1.369, "share_of_its_oxygens_on_Si": 0.58, "share_of_its_oxygens_on_Hf": 0.42}, "La": {"effective_coordination_number": 5.04, "oxygen_bond_angstrom": 2.384, "share_of_its_oxygens_on_Si": 0.38, "share_of_its_oxygens_on_Hf": 0.67}}, "Si_O_Si_bridges": 40, "oxygens_on_one_Si": 16, "O_O_bonds": 0}, "structure_from_the_learned_potentials": {"cell_angstrom": [10.5, 10.5, 29.0], "elements": "O O Si O O O O O O O Si O O O Si Si O O Si Si O O Si Si O O Si O Si Si O Si Si Si Si Si O Si Si O Si O Si O O O O O Si O O O O O O Si O O O O O O O Si O O Si O O O O O Hf O O Hf O O O O O Hf Hf Hf O Hf O O O O Hf O O O Hf O O Hf Hf O O O O O O O Hf O O O Hf Hf Hf O O O O O O O O Hf O O O Hf Hf Hf O Hf O Hf O O Hf O O O O Hf Hf Hf O O B O O O O O O O B La O O B B La O O La La O", "tags": "01011101001011010000100101111100011100000000010100001111011111011111100021121221221111222221221111221121121221112112212122112112122221121122122111111111111111111111", "positions_angstrom": [[8.918, 8.432, 8.319], [2.027, 2.283, 13.071], [9.775, 1.052, 7.085], [8.11, 10.149, 10.091], [6.478, 4.728, 10.21], [3.452, 0.022, 12.168], [4.837, 8.443, 7.917], [4.999, 4.67, 15.521], [6.283, 1.078, 8.532], [0.777, 1.049, 6.498], [4.855, 6.914, 13.047], [5.702, 6.305, 5.488], [9.674, 8.03, 10.955], [5.013, 6.597, 9.935], [7.134, 6.383, 6.36], [0.44, 7.71, 11.96], [3.78, 4.45, 5.233], [2.109, 9.531, 5.373], [1.842, 8.138, 6.214], [5.511, 2.351, 7.887], [5.86, 7.167, 14.247], [2.535, 3.349, 7.187], [4.111, 5.93, 5.884], [7.863, 3.883, 10.282], [6.579, 3.515, 7.664], [5.93, 9.373, 15.546], [0.578, 1.036, 9.841], [4.486, 2.552, 11.882], [6.57, 7.918, 15.517], [9.391, 9.163, 9.778], [4.159, 5.885, 7.508], [8.142, 3.76, 7.386], [2.794, 3.078, 8.756], [0.463, 2.212, 12.755], [4.838, 1.032, 12.217], [9.725, 5.089, 12.589], [8.94, 2.442, 6.786], [2.239, 0.499, 6.071], [9.228, 8.556, 6.728], [8.087, 7.658, 5.959], [5.133, 6.892, 8.351], [8.111, 5.044, 6.361], [3.501, 2.99, 5.922], [4.367, 2.756, 8.956], [4.866, 2.257, 6.412], [0.386, 9.914, 10.079], [2.849, 6.98, 5.565], [4.692, 1.644, 16.243], [3.508, 9.333, 8.246], [3.264, 0.193, 7.352], [6.653, 6.576, 7.903], [2.259, 8.384, 7.783], [5.876, 0.412, 11.123], [2.378, 4.535, 15.198], [5.248, 0.895, 13.775], [3.302, 9.082, 11.403], [0.204, 7.961, 6.271], [2.429, 4.193, 9.848], [7.596, 2.297, 10.486], [3.572, 6.165, 13.719], [4.447, 8.178, 12.144], [0.863, 7.063, 15.489], [8.663, 4.085, 8.897], [6.989, 0.842, 10.03], [3.515, 9.477, 9.848], [8.72, 4.565, 11.46], [3.638, 5.51, 15.28], [1.916, 1.711, 9.248], [0.161, 1.848, 11.2], [9.102, 10.183, 6.476], [2.8, 1.732, 5.14], [9.939, 0.973, 8.705], [10.296, 7.949, 23.433], [2.97, 7.311, 18.719], [8.536, 7.931, 19.082], [6.796, 2.701, 23.436], [1.538, 10.086, 20.13], [1.549, 3.994, 23.808], [3.296, 1.226, 22.046], [2.803, 9.822, 17.799], [10.294, 9.201, 21.85], [3.296, 2.7, 23.434], [6.757, 3.883, 19.812], [10.149, 9.228, 19.613], [8.953, 5.895, 13.738], [8.784, 1.621, 17.718], [8.546, 1.556, 23.86], [3.296, 6.477, 22.048], [6.797, 6.476, 22.048], [8.544, 9.244, 23.808], [8.546, 5.364, 22.335], [8.142, 7.716, 15.094], [10.297, 6.478, 22.044], [1.545, 1.554, 23.858], [3.363, 3.841, 19.743], [4.812, 10.445, 20.189], [1.768, 9.158, 15.169], [1.602, 1.034, 18.178], [3.296, 7.95, 23.435], [5.045, 1.554, 23.859], [2.577, 2.113, 19.455], [0.274, 8.283, 13.463], [10.295, 1.227, 22.047], [5.176, 7.913, 19.497], [6.434, 7.278, 17.03], [5.046, 6.804, 23.86], [6.442, 0.787, 15.568], [6.795, 9.2, 21.851], [10.295, 3.951, 21.853], [8.373, 2.747, 19.363], [8.357, 6.248, 18.073], [3.417, 9.103, 19.737], [6.797, 7.949, 23.435], [7.502, 0.166, 17.297], [10.307, 1.159, 13.774], [5.042, 3.995, 23.808], [8.542, 3.996, 23.81], [8.054, 0.964, 14.414], [6.796, 1.227, 22.048], [9.612, 2.048, 15.858], [8.548, 6.804, 23.86], [5.046, 0.114, 22.335], [10.234, 0.17, 18.132], [1.866, 1.852, 16.419], [3.296, 3.95, 21.85], [10.217, 4.048, 19.691], [5.311, 3.345, 17.016], [1.544, 0.114, 22.332], [6.625, 5.069, 18.162], [5.046, 5.364, 22.335], [5.045, 9.244, 23.808], [8.544, 0.115, 22.335], [6.795, 3.949, 21.852], [0.481, 8.068, 18.214], [4.793, 6.442, 18.213], [1.544, 9.245, 23.806], [3.778, 4.616, 17.933], [8.486, 5.228, 20.13], [3.296, 9.199, 21.85], [10.296, 2.7, 23.436], [1.989, 8.012, 17.034], [1.545, 5.364, 22.335], [1.544, 6.804, 23.86], [8.646, 10.464, 20.232], [5.695, 5.694, 10.711], [1.568, 4.793, 20.169], [0.181, 2.715, 18.266], [7.13, 2.601, 16.691], [10.431, 3.732, 13.18], [3.648, 6.778, 16.336], [8.8, 5.681, 16.09], [10.12, 5.282, 18.151], [8.662, 6.436, 14.979], [2.906, 0.772, 14.799], [1.938, 8.204, 11.524], [5.014, 5.176, 20.219], [0.948, 8.146, 14.667], [9.284, 1.38, 14.695], [6.753, 9.564, 19.268], [5.411, 5.72, 12.057], [0.438, 6.05, 12.039], [0.448, 4.086, 16.179], [3.025, 4.167, 12.021], [5.3, 2.788, 19.058]]}, "structure_after_r2SCAN": {"cell_angstrom": [10.5, 10.5, 29.0], "elements": "O O Si O O O O O O O Si O O O Si Si O O Si Si O O Si Si O O Si O Si Si O Si Si Si Si Si O Si Si O Si O Si O O O O O Si O O O O O O Si O O O O O O O Si O O Si O O O O O Hf O O Hf O O O O O Hf Hf Hf O Hf O O O O Hf O O O Hf O O Hf Hf O O O O O O O Hf O O O Hf Hf Hf O O O O O O O O Hf O O O Hf Hf Hf O Hf O Hf O O Hf O O O O Hf Hf Hf O O B O O O O O O O B La O O B B La O O La La O", "tags": "01011101001011010000100101111100011100000000010100001111011111011111100021121221221111222221221111221121121221112112212122112112122221121122122111111111111111111111", "positions_angstrom": [[8.918, 8.432, 8.319], [1.728, 2.158, 13.119], [9.775, 1.052, 7.085], [8.034, 10.148, 10.096], [6.36, 4.671, 10.154], [3.236, -0.064, 12.094], [4.837, 8.443, 7.917], [4.536, 4.47, 15.361], [6.283, 1.078, 8.532], [0.777, 1.049, 6.498], [4.634, 6.774, 12.979], [5.702, 6.305, 5.488], [9.582, 7.97, 10.848], [4.973, 6.595, 9.919], [7.134, 6.383, 6.36], [0.31, 7.628, 11.865], [3.78, 4.45, 5.233], [2.109, 9.531, 5.373], [1.842, 8.138, 6.214], [5.511, 2.351, 7.887], [5.633, 6.918, 14.197], [2.535, 3.349, 7.187], [4.111, 5.93, 5.884], [7.77, 3.874, 10.238], [6.579, 3.515, 7.664], [5.494, 9.189, 15.413], [0.549, 1.072, 9.857], [4.178, 2.476, 11.779], [6.231, 7.777, 15.453], [9.332, 9.189, 9.778], [4.159, 5.885, 7.508], [8.142, 3.76, 7.386], [2.794, 3.078, 8.756], [0.183, 2.183, 12.728], [4.594, 0.984, 12.125], [9.533, 5.088, 12.58], [8.94, 2.442, 6.786], [2.239, 0.499, 6.071], [9.228, 8.556, 6.728], [8.087, 7.658, 5.959], [5.133, 6.892, 8.351], [8.111, 5.044, 6.361], [3.501, 2.99, 5.922], [4.367, 2.756, 8.956], [4.866, 2.257, 6.412], [0.301, 9.966, 10.183], [2.849, 6.98, 5.565], [4.274, 1.423, 16.153], [3.508, 9.333, 8.246], [3.264, 0.193, 7.352], [6.653, 6.576, 7.903], [2.259, 8.384, 7.783], [5.737, 0.423, 11.094], [1.933, 4.49, 14.95], [4.953, 0.846, 13.688], [3.167, 8.979, 11.36], [0.204, 7.961, 6.271], [2.394, 4.218, 9.799], [7.527, 2.29, 10.492], [3.28, 6.106, 13.592], [4.306, 8.099, 12.13], [0.431, 6.948, 15.341], [8.663, 4.085, 8.897], [6.909, 0.838, 10.054], [3.463, 9.422, 9.838], [8.559, 4.591, 11.428], [3.232, 5.394, 15.128], [1.912, 1.707, 9.266], [0.055, 1.984, 11.118], [9.102, 10.183, 6.476], [2.8, 1.732, 5.14], [9.939, 0.973, 8.705], [9.745, 7.695, 23.279], [2.461, 7.07, 18.595], [8.04, 7.728, 18.967], [6.244, 2.447, 23.282], [1.013, 9.883, 19.995], [0.998, 3.74, 23.653], [2.745, 0.972, 21.892], [2.326, 9.622, 17.694], [9.743, 8.946, 21.696], [2.745, 2.446, 23.279], [6.245, 3.672, 19.661], [9.633, 9.047, 19.456], [8.738, 5.95, 13.661], [8.339, 1.463, 17.546], [7.995, 1.301, 23.706], [2.745, 6.223, 21.894], [6.246, 6.222, 21.893], [7.993, 8.99, 23.654], [7.995, 5.11, 22.181], [7.835, 7.678, 15.096], [9.746, 6.224, 21.89], [0.994, 1.299, 23.704], [2.832, 3.652, 19.582], [4.279, 10.219, 20.045], [1.428, 9.02, 15.121], [1.128, 0.839, 18.032], [2.745, 7.696, 23.281], [4.494, 1.3, 23.705], [2.103, 1.908, 19.309], [0.054, 8.26, 13.319], [9.744, 0.973, 21.893], [4.661, 7.705, 19.34], [6.033, 7.12, 16.947], [4.495, 6.55, 23.706], [6.054, 0.606, 15.452], [6.244, 8.945, 21.697], [9.744, 3.697, 21.699], [7.871, 2.563, 19.19], [7.863, 6.062, 17.949], [2.901, 8.876, 19.612], [6.246, 7.695, 23.28], [7.081, -0.023, 17.176], [9.862, 1.1, 13.56], [4.491, 3.741, 23.654], [7.991, 3.742, 23.656], [7.688, 0.698, 14.327], [6.245, 0.973, 21.894], [9.2, 1.936, 15.688], [7.997, 6.549, 23.706], [4.495, -0.14, 22.181], [9.755, -0.004, 17.983], [1.45, 1.693, 16.298], [2.744, 3.696, 21.696], [9.689, 3.844, 19.539], [4.852, 3.157, 16.869], [0.994, -0.14, 22.178], [6.114, 4.856, 17.993], [4.494, 5.11, 22.181], [4.494, 8.99, 23.654], [7.993, -0.139, 22.18], [6.244, 3.695, 21.698], [-0.026, 7.885, 18.065], [4.312, 6.231, 18.084], [0.993, 8.99, 23.652], [3.254, 4.404, 17.756], [7.945, 5.023, 19.973], [2.745, 8.944, 21.696], [9.745, 2.446, 23.282], [1.515, 7.826, 16.94], [0.994, 5.11, 22.181], [0.994, 6.55, 23.706], [8.12, 10.258, 20.078], [5.543, 5.6, 10.668], [1.04, 4.583, 20.019], [-0.286, 2.522, 18.133], [6.685, 2.418, 16.521], [10.179, 3.705, 13.188], [3.239, 6.627, 16.211], [8.357, 5.538, 15.957], [9.63, 5.083, 18.017], [8.35, 6.396, 14.914], [2.581, 0.583, 14.715], [1.82, 8.075, 11.43], [4.488, 4.965, 20.053], [0.614, 8.046, 14.559], [8.882, 1.239, 14.539], [6.242, 9.362, 19.108], [5.158, 5.57, 11.989], [0.292, 5.972, 12.005], [0.071, 3.922, 16.065], [2.71, 4.08, 12.027], [4.804, 2.59, 18.886]]}, "run_times": ["melt and quench of 2 cells with the learned potential PET-MAD, 64 runs (164 atoms): 2,577 to 6,967 s each on 4 vCPUs (AMD EPYC, Intel Xeon).", "r²SCAN relaxation, 128 runs (164 atoms): 108 to 1,309 s each on 16 vCPUs (AMD EPYC, Intel Xeon).", "HSE06 single point, 4 runs (164 atoms): 462 to 639 s each on 16 vCPUs (AMD EPYC)."]}